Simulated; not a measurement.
{"formula": "Ti3TaS8", "space_group": "R-3m", "property": "relaxed structure and formation energy", "method": {"name": "r²SCAN+rVV10", "program": "dft", "known_error": "On layered crystals in our tests, it missed measured formation enthalpies by 0.08 eV per atom and volumes by 1.9% on average. Its competing phases and elements may have used any of our builds. Put on one zero, their energies agreed within 0.13 meV per atom in nine of ten, but about one magnetic run in fifty ended in another state."}, "notes": ["The values with spin–orbit coupling rest on a further run, with no atom moved. All the others leave it out.", "The hull is built from a list of measured and predicted phases of these elements, in the same method. Most of those were relaxed by a learned potential and then loosely by DFT, which in a few left the potential's cell as it was.", "In our tests the cohesive energies of 22 transition metals missed by 0.4 eV per atom on average, and a compound carries its elements' errors in proportion.", "The states at the Fermi level are averaged over about 0.1 eV.", "A label such as S1 counts that element's sites, in the structure's order.", "The formation energy is relative to ω-Ti (lower in r²SCAN+rVV10 than its usual form), bcc Ta and orthorhombic S₈.", "Our list of phases has no other structure of this formula, so none was compared."], "values": {"formation_energy_eV_per_atom": -1.437, "energy_above_hull_meV_per_atom": 7, "cohesive_energy_eV_per_atom": 5.41, "band_gap_eV": 0.0, "states_at_fermi_level_per_eV_per_atom": 0.37, "unenhanced_sommerfeld_coefficient_mJ_per_K2_per_mol_of_atoms": 0.88, "density_g_per_cm3": 4.05, "volume_Å3_per_atom": 19.84, "magnetic_order": "none", "formation_energy_with_spin_orbit_eV_per_atom": -1.437, "band_gap_with_spin_orbit_eV": 0.0, "states_at_fermi_level_with_spin_orbit_per_eV_per_atom": 0.37, "dimensions_of_bonding": 2, "is_polar": false, "nearest_neighbours_Å": {"Ti–S": 2.42, "Ta–S": 2.44}, "neighbours": {"Ti": "6 S (2 at 2.42 and 4 at 2.43 Å) [TiS₆ octahedron]", "Ta": "6 S at 2.44 Å [TaS₆ octahedron]", "S1": "3 Ti at 2.42 Å", "S2": "2 Ti at 2.43 Å and 1 Ta at 2.44 Å"}, "shortest_distances_of_other_pairs_Å": {"Ti–Ti": 3.4, "Ti–Ta": 3.4}, "lowest_mixture_of_other_formulas": [{"formula": "Ti2TaS6", "space_group": "P-31m", "share_of_atoms": 0.75, "formation_energy_eV_per_atom": -1.421, "structure_is_by_analogy": true}, {"formula": "TiS2", "space_group": "P-3m1", "share_of_atoms": 0.25, "formation_energy_eV_per_atom": -1.515, "structure_is_from": "the Materials Project"}], "energy_above_that_mixture_meV_per_atom": 7}, "structure": {"cell": {"a": 6.799, "c": 17.841}, "sites": [["Ti", "9d", 0.5, 0, 0.5], ["Ta", "3b", 0, 0, 0.5], ["S", "6c", 0, 0, 0.2459], ["S", "18h", 0.1659, 0.8341, 0.0857]], "relaxed_in": "r²SCAN+rVV10", "before_relaxation": {"source": "a guess, made by putting other elements into a known structure and scaling its cell", "space_group": "C2/m", "cell": {"a": 11.957, "b": 6.897, "c": 7.672, "beta": 122.46}, "sites": [["Ti", "2a", 0, 0, 0], ["Ti", "4e", 0.25, 0.25, 0], ["Ta", "2b", 0, 0.5, 0], ["S", "4i", 0.2433, 0, 0.2229], ["S", "4i", 0.2644, 0, 0.7808], ["S", "8j", 0.0049, 0.2595, 0.7808]]}}, "notes_on_the_results": {"notes": ["DFT reaches this structure both by itself and after a learned potential has taken the relaxation's first steps. No distortion of lower symmetry was looked for, except any that an order of spins or orbitals brings, so the crystal may be unstable against one.", "The crystal's relaxation began in space group C2/m with 12 atoms in the primitive cell, and ended within 0.03 Å of the higher symmetry of space group R-3m.", "Through its 6 S, Ti shares edges with 4 Ti and 2 Ta. Through its 6 S, Ta shares edges with 6 Ti.", "The strongest bonds, judged by their lengths, form layers, and the shortest contact between those is S–S at 3.63 Å.", "No lower state came from starting with parallel spins."]}, "run_times": {"relaxation_and_ground_state": ["The learned potential PET-MAD, first guess at the structure, which DFT may not use (12 atoms): 12 s on 4 vCPUs (AMD EPYC).", "r²SCAN+rVV10 single point, 2 runs (12 atoms, spin-polarised): 13 s (36 k-points) and 15 s (45 k-points) on 4 vCPUs (AMD EPYC).", "r²SCAN+rVV10 single point, 3 runs (12 atoms, 144 k-points, light settings): from 5 s to 10 s (spin-polarised) on 16 vCPUs (AMD EPYC), summing to 24 s.", "r²SCAN+rVV10 relaxation, 5 runs (12 atoms): from 8 s (4×4×4 k-mesh, 5 steps) to 18 s (144 k-points, 7 steps) on 16 vCPUs (AMD EPYC), summing to 69 s.", "r²SCAN+rVV10 single point with band energies (12 atoms, 200 k-points, bands at 258 k-points): 18 s on 16 vCPUs (AMD EPYC).", "r²SCAN+rVV10 single point with density of states (12 atoms, 75 k-points, 600-point k-mesh for the density of states): 10 s on 16 vCPUs (AMD EPYC).", "r²SCAN+rVV10+SOC single point with density of states (12 atoms, 75 k-points, 600-point k-mesh for the density of states): 30 s on 16 vCPUs (AMD EPYC).", "Together these used 43 vCPU-minutes."]}}